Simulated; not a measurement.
{"material": "amorphous Ta₇₄Hf₂₆ oxide", "nominal_atomic_percent": {"Hf": 7.72, "O": 70.33, "Ta": 21.96}, "how_its_cells_were_made": "The learned potential PET-MAD-S 1.6 cooled 6 melts of about 100 atoms (starting temperature 4300 to 4400 K) at 94 to 97 K/ps, with its pressure corrected to DFT's, to 45% of their starting temperature, and then to 300 K in a few ps. VASP, in r²SCAN+rVV10 without spin, then relaxed each glass's atoms and volume at 0 K. Springs kept the hot anions from pairing. So fast a quench leaves more disorder than a real glass has, and the composition may really crystallise or unmix.", "cell": "Number 2 of 6. One cell's values scatter about the glass's.", "atoms_in_the_cell": {"Hf": 8, "O": 71, "Ta": 22}, "structure": {"method": "A learned potential's quench, last relaxed in r²SCAN+rVV10 by our DFT code.", "cubic_cell_side_angstrom": 11.021, "positions_angstrom": {"Hf": [[5.88, 2.13, 8.61], [9.8, 10.5, 4.32], [10.85, 3.46, 9.46], [2.01, 1.95, 7.25], [1.32, 8.32, 8.54], [5.05, 8.93, 3.53], [8.63, 7.25, 3.04], [6.26, 5.27, 0.15]], "O": [[0.72, 1.03, 1.56], [7.97, 3.07, 1.17], [9.84, 4.76, 10.76], [9.4, 5.11, 3.45], [9.93, 10.65, 0.46], [2.29, 6.45, 0.78], [6.23, 8.95, 10.8], [9.31, 0.88, 3.0], [6.49, 9.67, 2.34], [8.96, 0.94, 5.62], [2.05, 10.63, 0.2], [10.27, 2.94, 1.75], [7.88, 2.43, 8.15], [10.85, 7.18, 3.31], [5.76, 9.0, 8.19], [2.05, 6.33, 8.67], [8.72, 7.03, 5.08], [3.69, 10.2, 6.75], [9.04, 9.14, 3.21], [0.42, 9.98, 9.14], [4.65, 5.14, 3.98], [3.61, 4.65, 9.92], [1.41, 1.57, 9.35], [10.72, 2.39, 7.58], [7.39, 0.71, 1.0], [7.75, 6.17, 10.01], [2.75, 3.64, 6.22], [10.24, 5.2, 8.49], [8.64, 8.41, 9.5], [0.99, 0.27, 6.75], [7.49, 9.32, 6.13], [5.33, 6.56, 9.57], [7.58, 5.67, 1.63], [1.73, 8.6, 6.6], [1.25, 8.84, 1.88], [3.19, 10.11, 3.9], [5.5, 4.01, 1.61], [5.32, 1.26, 2.33], [2.91, 1.15, 5.5], [4.68, 6.32, 0.84], [9.63, 6.87, 1.12], [0.28, 7.37, 10.45], [5.23, 8.32, 5.51], [4.95, 2.74, 4.77], [10.17, 9.39, 6.03], [2.05, 5.95, 3.58], [4.02, 10.1, 1.58], [0.57, 5.58, 5.93], [6.14, 0.62, 7.34], [6.2, 3.46, 10.2], [6.33, 5.53, 5.9], [2.81, 4.02, 2.06], [2.66, 1.45, 2.84], [5.44, 10.86, 4.71], [3.69, 2.0, 8.5], [6.67, 7.48, 3.66], [3.95, 2.28, 0.34], [3.02, 8.33, 9.72], [0.79, 10.52, 3.99], [5.39, 3.59, 7.36], [8.97, 10.66, 8.17], [3.87, 7.56, 2.89], [1.25, 3.37, 0.04], [0.75, 3.5, 3.85], [3.65, 5.91, 6.53], [0.33, 5.11, 1.87], [1.63, 3.8, 8.39], [10.44, 7.64, 8.04], [5.69, 0.87, 10.41], [7.67, 7.33, 7.54], [10.03, 1.8, 10.33]], "Ta": [[1.28, 2.93, 2.12], [5.54, 10.06, 6.6], [6.01, 2.36, 0.89], [0.44, 0.22, 10.47], [9.25, 4.61, 1.58], [2.03, 10.21, 5.64], [4.26, 1.22, 4.05], [9.15, 1.34, 7.38], [9.68, 6.56, 9.67], [0.56, 7.12, 1.43], [2.0, 5.23, 7.09], [6.76, 7.87, 9.31], [0.32, 5.41, 4.02], [4.76, 4.44, 5.83], [2.89, 2.93, 10.08], [3.44, 6.6, 10.25], [2.06, 10.57, 2.16], [5.75, 10.43, 0.84], [3.71, 5.69, 2.53], [9.04, 8.92, 7.39], [9.21, 1.26, 1.23], [6.96, 7.27, 5.62]]}}, "density": {"method": "The volume that VASP's r²SCAN+rVV10 gave after the learned potential's quench.", "known_error": "It was 4% from the measured density (root mean square) in 45 oxide glasses and dense films.", "g_per_cm3": 8.12}, "thermal_conductivity": {"method": "Calculated by the harmonic theory of Allen and Feldman, in r²SCAN+rVV10 without spin, by our plane-wave PAW DFT code. That relaxed the cell's atoms again at its volume, to 0.003 eV/Å, and found its force constants by perturbation theory, at 500 eV and Γ. They were interpolated to 4×4×4 wavevectors, with the long-ranged forces of the Born charges. A mode's diffusivity sums its couplings to the others by the heat flux, and we gave that sum's delta function a Gaussian's standard deviation of 1.2 meV, which is four spacings of the lower half of the modes. The modes have Bose–Einstein statistics, and the structure is frozen at every temperature. Anharmonicity, the long free paths of sound waves, any electrons' heat and a film's interfaces are left out.", "known_error": "It usually reads low, and it failed its check on films. For about 55 bulk oxide glasses at room temperature, it gave a median 0.8 of the measured value, and 0.65 to 1.1 for eight in ten. About a quarter of those were measured as diffusivities, which we multiplied by our own heat capacities. For 19 oxide and nitride films the median was 0.8 too, but that range was 0.5 to 1.6, and it predicted the changes between one laboratory's films no better than assuming none. In–Zn and In–Ga–Zn oxides read 0.45 to 0.75, and no oxide of Hf or Zr could be checked. Other temperatures are nearly unchecked, and the cold values can be much lower still, as Si₃N₄'s was at 100 K.", "at_300_k_w_per_m_k": 0.698, "along_x_y_and_z_at_300_k_w_per_m_k": [0.694, 0.722, 0.676], "by_temperature_w_per_m_k": {"100 K": 0.344, "150 K": 0.469, "200 K": 0.567, "250 K": 0.642, "300 K": 0.698, "400 K": 0.771, "500 K": 0.814, "600 K": 0.84}}, "dielectric_response": {"method": "Perturbation theory in r²SCAN+rVV10 by our DFT code, on a shifted 2×2×2 mesh, with the ions' part from the harmonic modes at Γ. One soft mode can dominate that part in a cell.", "known_error": "These weren't themselves checked against measurements. In 356 oxide cells both constants were a median 2% above those of a method in VASP, whose static constant erred by about 25% against measured oxides. That one was 1.6 to 1.8 times too high for five of nine films with much La or Zr, and only 0.4 to 0.6 of the four highest measured constants, those of Nb₂O₅, SrTa₂O₆, LaLuO₃ and a bismuth borate.", "electronic_dielectric_constant": 4.37, "static_dielectric_constant": 17.4, "mean_born_charges_e": {"Hf": 5.27, "O": -2.46, "Ta": 6.01}}, "run_times": ["r²SCAN+rVV10 relaxation, perturbation theory with a field and Allen–Feldman sums in our DFT code (101 atoms): 753 s on 16 vCPUs (AMD EPYC)."]}